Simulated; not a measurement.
{"formula": "Ba2Ag3In6", "space_group": "P-62m", "property": "relaxed structure and formation energy", "method": {"name": "r²SCAN", "program": "dft", "known_error": "On alloys and other crystals with few anions or none in our tests, it missed measured formation enthalpies by 0.05 eV per atom and volumes by 1.5% on average. Its competing phases and elements may have used any of our builds. Put on one zero, their energies agreed within 0.13 meV per atom in nine of ten, but about one magnetic run in fifty ended in another state."}, "notes": ["A learned potential took the relaxation's first steps, and DFT finished it. No distortion of lower symmetry was looked for, except any that an order of spins or orbitals brings, so the crystal may be unstable against one.", "The hull is built from a list of measured and predicted phases of these elements, in the same method. Most of those were relaxed by a learned potential and then loosely by DFT, which in a few left the potential's cell as it was.", "In our tests the cohesive energies of 22 transition metals missed by 0.4 eV per atom on average, and a compound carries its elements' errors in proportion.", "The states at the Fermi level are averaged over about 0.1 eV.", "A label such as In1 counts that element's sites, in the structure's order.", "The formation energy is relative to bcc Ba, fcc Ag and tetragonal In.", "Our list of phases has no other structure of this formula, so none was compared."], "values": {"formation_energy_eV_per_atom": -0.367, "energy_above_hull_meV_per_atom": 60, "cohesive_energy_eV_per_atom": 2.83, "band_gap_eV": 0.0, "states_at_fermi_level_per_eV_per_atom": 0.4, "unenhanced_sommerfeld_coefficient_mJ_per_K2_per_mol_of_atoms": 0.95, "density_g_per_cm3": 6.98, "volume_Å3_per_atom": 27.82, "magnetic_order": "none", "dimensions_of_bonding": 3, "is_polar": false, "nearest_neighbours_Å": {"Ag–In": 2.77, "Ba–Ag": 3.61}, "neighbours": {"Ba": "6 Ag at 3.61 Å and 9 In (3 at 3.66 and 6 at 3.83 Å)", "Ag": "5 In (2 at 2.77, 1 at 2.85 and 2 at 2.98 Å) and 4 Ba at 3.61 Å", "In1": "2 Ag at 2.77 Å, 6 In (2 at 2.95 and 4 at 3.29 Å) and 2 Ba at 3.66 Å", "In2": "3 Ag (1 at 2.85 and 2 at 2.98 Å), 4 In at 3.29 Å and 4 Ba at 3.83 Å"}, "lowest_mixture_of_other_formulas": [{"formula": "BaAgIn3", "space_group": "I4mm", "share_of_atoms": 0.909, "formation_energy_eV_per_atom": -0.47, "structure_is_from": "OQMD"}, {"formula": "Ag", "share_of_atoms": 0.091}], "energy_above_that_mixture_meV_per_atom": 60}, "structure": {"cell": {"a": 8.724, "c": 4.643}, "sites": [["Ba", "2c", "1/3", "2/3", 0], ["Ag", "3g", 0.3686, 0, 0.5], ["In", "3f", 0.1955, 0, 0], ["In", "3g", 0.6952, 0, 0.5]], "relaxed_in": "r²SCAN", "before_relaxation": {"source": "a calculated one from the Alexandria database", "space_group": "P-62m", "cell": {"a": 8.777, "c": 4.718}, "sites": [["Ba", "2c", "1/3", "2/3", 0], ["Ag", "3g", 0.3697, 0, 0.5], ["In", "3f", 0.1976, 0, 0], ["In", "3g", 0.6963, 0, 0.5]]}}, "notes_on_the_results": {"notes": ["No moments survive from a start with parallel spins."]}, "run_times": {"relaxation_and_ground_state": ["The learned potential PET-MAD, first guess at the structure, which DFT may not use (11 atoms): 13 s on 4 vCPUs (AMD EPYC).", "r²SCAN single point, 4 runs (11 atoms): from 14 s (128 k-points, light settings) to 28 s (396 k-points) on 4 vCPUs (AMD EPYC), summing to 86 s.", "r²SCAN relaxation, 2 runs (11 atoms): 14 s (200 k-points, 4 steps) and 19 s (396 k-points, 5 steps) on 16 vCPUs (AMD EPYC).", "r²SCAN single point with band energies (11 atoms, 225 k-points, bands at 88 k-points): 20 s on 16 vCPUs (AMD EPYC).", "Together these used 21 vCPU-minutes."]}}